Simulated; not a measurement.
{"formula": "GeSb2Te4", "space_group": "R3m", "property": "point defect", "of": {"defect": "Te vacancy", "site": ["Te", "3a", 0, 0, 0.4379]}, "method": {"name": "DD-RSH-CAM supercell at one k-point, with the atoms held where r²SCAN+rVV10 left them after a search in PBEsol, and corrected for its size", "program": "VASP 6.6.1, with our DFT code for the band gap and the permittivities, and pydefect 0.10.1 for the correction", "known_error": "Seven anion vacancies' levels were 0.2 eV from measured ones on average."}, "notes": ["Those differ slightly, which adds to the error of any difference between the runs, and can by itself fail a check.", "The remaining notes are on the crystal's structure and ground state.", "Without spin–orbit coupling, a narrow gap in r²SCAN+rVV10 of a compound of Sb, Te, Hg or Tl can be too wide as well as too narrow.", "With spin–orbit coupling a gap in r²SCAN+rVV10 is usually too narrow, so it needn't be nearer the real one than the gap without."], "caution": "Some of these results are doubtful; see the notes after them.", "values": {"host_band_gap_eV": 0.34, "stable_charges": null, "transition_levels": [{"charges": "+2/0", "above_valence_band_eV": null, "below_conduction_band_eV": null}]}, "structure": {"cell": {"a": 4.243, "c": 41.948}, "sites": [["Ge", "3a", 0, 0, 0], ["Sb", "3a", 0, 0, 0.1452], ["Sb", "3a", 0, 0, 0.5739], ["Te", "3a", 0, 0, 0.2821], ["Te", "3a", 0, 0, 0.4379], ["Te", "3a", 0, 0, 0.7], ["Te", "3a", 0, 0, 0.8603]], "relaxed_in": "r²SCAN+rVV10", "starting_structure": "a calculated one from the Materials Project"}, "ground_state": {"method": "r²SCAN+rVV10", "program": "our DFT code", "energy_above_hull_meV_per_atom": 15, "magnetic_order": "none"}, "notes_on_the_results": {"notes": ["Charges from +2 to 0 were calculated, in a supercell of 49 atoms whose images lie 11.2 Å apart. There, at one mean-value k-point, away from Γ, VASP relaxed nine defect structures with PBEsol, and then, with r²SCAN+rVV10, the best at each charge that the defect held. A relaxation stops, often at its first step in the second functional, once it is predicted to gain under 4 meV more in the first or 8 meV in the second, and that gain is counted. One that runs out of steps may have up to 50 meV left. The size correction (after Kumagai and Oba) uses a static permittivity of 34 to 156 by axis, from our DFT code's perturbation theory with r²SCAN. That functional gives this crystal a direct gap of only 0.25 eV, so the permittivity is a rough one, from a coarse k-mesh that avoids the points of high symmetry. Of three sites it is on the one that is lowest at a charge of +2, by 0.09 and 0.20 eV in PBEsol. Its other charges were started only there, and on another site its levels may differ. Of the four sites that Te has, only three were calculated.", "VASP then ran DD-RSH-CAM on two of the defect's structures and on the perfect cell, with the atoms held. Those are the states that were stable in r²SCAN or might become so, and the hybrid hasn't tested any other charge. The valence-band top is the perfect cell's highest level, moved by r²SCAN's step from its k-point to the true top, and the gap of 0.3 eV is DD-RSH-CAM's by our DFT code. Spin–orbit coupling is left out, and may narrow that gap by up to a few tenths of an eV. DD-RSH-CAM's share of exact exchange falls from 100% at short range to 2% at long range, which is the inverse of the crystal's electronic permittivity, and is half way between at 0.4 Å.", "As the Fermi level rises through the gap, the defect's charge seems to go from +2 to 0. (+2/0) isn't settled: at a charge of +1, not every starting structure settled in the search for a distortion that traps its electron. Whatever that state's energy, the charges +2 and 0 cross 0.10 eV above the valence-band top and 0.24 eV below the conduction-band bottom. The charge of 0 may not be stable at all, since the state at a charge of +1 may lie lower. No negative state was found to be stable in the gap.", "Counting from the valence-band top, the study from r²SCAN+rVV10's energies, in HSE06's gap of 0.4 eV, has no level in the gap.", "At a charge of +2, its 3 nearest Sb (at first 2.99 Å away) move about 0.2 Å outwards. At a charge of 0, its 3 nearest Sb (at first 2.99 Å away) move by up to 0.1 Å outwards and 0.3 Å inwards.", "No run was made at a negative charge, since the search stops where PBEsol shows no level of the defect's own for more electrons, so such a state isn't ruled out. Not every starting structure settled in the search for a distortion that traps an electron at a charge of +2, so a lower state at a charge of +1 may have been missed.", "The study in r²SCAN has these doubts, which the hybrid hasn't tested. A separate search, for the crystal's doping limits, found this defect lower, with a formation energy at the valence-band top of 0.72 eV at a charge of −2 and 0.34 eV at −3, though perhaps on another site. So a stable charge or a level may be missing or wrong here.", "The remaining notes are on the crystal's structure and ground state.", "Another structure of this formula, one from Alexandria in space group R-3m, lies 7 meV per atom below the crystal."]}, "run_times": {"this_property": ["Our DFT code, r²SCAN DFPT permittivity and Born charges with their ground state (7 atoms, 196 k-points, 1,323-point k-mesh for the density and further k-points of its own for the field's response): 4.5 min on 16 vCPUs (AMD EPYC).", "Our DFT code, RPA@r²SCAN dielectric matrix at one q-point with its ground state (7 atoms, 4 k-points, 909 empty bands, 150 eV screening cutoff): 15 s on 16 vCPUs (AMD EPYC).", "Our DFT code, DD-RSH-CAM single point (7 atoms, 100 k-points): 64 s on 16 vCPUs (AMD EPYC).", "Our DFT code, DD-RSH-CAM's screened stand-in single point with band energies, 6 runs (7 atoms, 100 k-points): from 1.8 min (bands at 3 k-points) to 7.4 min (bands at 19 k-points) on 16 vCPUs (AMD EPYC), summing to 21 min.", "Our DFT code, r²SCAN single point, 2 runs (7 atoms): 5 s (49 k-points) and 8 s (196 k-points) on 4 vCPUs (AMD EPYC 9R45).", "Our DFT code, r²SCAN single point with band energies, 4 runs (7 atoms): from 6 s (121 k-points, bands at 3 k-points) to 14 s (121 k-points, bands at 88 k-points) on 4 vCPUs, summing to 39 s.", "Our DFT code, HSE06 single point with band energies, 2 runs (7 atoms, 100 k-points, bands at 3 k-points): 74 to 80 s each on 16 vCPUs (AMD EPYC).", "Our DFT code, r²SCAN DFPT permittivity and Born charges with their ground state (7 atoms, 49 k-points): 4.8 min on 4 vCPUs (Intel Xeon 6975P-C).", "Our DFT code, r²SCAN DFPT Γ-point phonons with their ground state (7 atoms, 49 k-points): 14 min on 4 vCPUs (AMD EPYC 9R45).", "pydefect, finite-size charge corrections, 8 runs: 2 to 4 s each on 4 vCPUs, summing to 22 s.", "Its runs, timed or not, include those on the perfect crystal, and the semilocal search for the defect's structures."]}}